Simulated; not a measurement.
{"formula": "C24H36N2O4S2", "space_group": "P-1", "property": "effective masses", "method": {"name": "r²SCAN+rVV10 without spin–orbit coupling or phonons, as the bare bands' conductivity masses, averaged over each edge's carriers at 300 K", "program": "The DFT code and BoltzTraP2 26.3.1"}, "notes": ["A carrier's mass is the harmonic mean over directions.", "The distance to the next band is the least at one k-point, among the states within 0.1 eV of the edge.", "A density-of-states mass gives the effective density of states at 300 K, and can lie under the conductivity mass where a band isn't parabolic.", "Values are capped at 50 mₑ. A heavier mass is only rough, and the interpolation's noise can make it far too light.", "Coordinates of k are in the reciprocal axes of the conventional cell.", "The remaining notes are on the crystal's structure and ground state.", "In a crystal of molecules, the gap in r²SCAN+rVV10 was typically 35 to 45% narrower than by G₀W₀ in our tests."], "caution": "Some of these results are doubtful; see the notes after them.", "values": {"electron_mass_mₑ": 3.7, "electron_masses_by_direction_mₑ": {"at 10° from a": 1.6, "at 2° from b": 6.5, "normal to the ab plane": "over 50"}, "electron_density_of_states_mass_mₑ": 6.1, "effective_density_of_conduction_states_at_300_K_per_cm3": 3.7e+20, "conduction_bottom_at": "Γ", "distance_to_the_next_conduction_band_eV": 0.07, "hole_mass_mₑ": 26, "hole_masses_by_direction_mₑ": {"at 2° from a": 10, "at 13° from [111]": "over 50", "at 24° from [01−1]": "over 50"}, "hole_density_of_states_mass_mₑ": 11, "effective_density_of_valence_states_at_300_K_per_cm3": 9.1e+20, "valence_top_at": "zone-boundary point k = (−0.5, 0.5, 0.5)", "distance_to_the_next_valence_band_eV": 0.29}, "structure": {"cell": {"a": 5.056, "b": 9.71, "c": 12.455, "alpha": 96.56, "beta": 99.38, "gamma": 97.5}, "sites": [["C", "2i", -0.0724, 0.219, 0.031], ["C", "2i", -0.0011, 0.1594, 0.1265], ["C", "2i", 0.1171, 0.1842, 0.5414], ["C", "2i", 0.0955, 0.3371, 0.0132], ["C", "2i", 0.3254, 0.8421, 0.0497], ["C", "2i", 0.23, 0.2159, 0.2031], ["C", "2i", 0.3248, 0.3961, 0.0899], ["C", "2i", 0.4135, 0.2035, 0.5965], ["C", "2i", 0.4108, 0.4925, 0.4432], ["C", "2i", 0.3921, 0.3351, 0.1844], ["C", "2i", 0.4768, 0.075, 0.6501], ["C", "2i", 0.4859, 0.3332, 0.6838], ["H", "2i", -0.0133, 0.1509, 0.5985], ["H", "2i", 0.1307, 0.9321, 0.8585], ["H", "2i", 0.0747, 0.1042, 0.4693], ["H", "2i", 0.0583, 0.2805, 0.5148], ["H", "2i", 0.0449, 0.3848, 0.9392], ["H", "2i", 0.3707, 0.7733, 0.1112], ["H", "2i", 0.3056, 0.9441, 0.0924], ["H", "2i", 0.2488, 0.5562, 0.4461], ["H", "2i", 0.2849, 0.169, 0.2768], ["H", "2i", 0.2993, 0.6544, 0.2779], ["H", "2i", 0.3131, 0.384, 0.4178], ["H", "2i", 0.3139, 0.9109, 0.3058], ["H", "2i", 0.4988, 0.8582, 0.0079], ["H", "2i", 0.3436, 0.0541, 0.7093], ["H", "2i", 0.3616, 0.3199, 0.7469], ["H", "2i", 0.4438, 0.9812, 0.5892], ["H", "2i", 0.4527, 0.4892, 0.0772], ["H", "2i", 0.5415, 0.2179, 0.5342], ["O", "2i", 0.1309, 0.5134, 0.771], ["O", "2i", 0.2527, 0.6865, 0.646], ["N", "2i", 0.4295, 0.4613, 0.638], ["S", "2i", 0.3263, 0.5837, 0.7155]], "relaxed_in": "r²SCAN+rVV10", "starting_structure": "a measured one from the Crystallography Open Database"}, "ground_state": {"method": "r²SCAN+rVV10", "program": "dft", "energy_above_hull_meV_per_atom": 152, "magnetic_order": "none"}, "notes_on_the_results": {"notes": ["Electrons, whose edge lies at Γ: 1.57 mₑ at 10° from a, 6.52 at 2° from b and 67 normal to the ab plane, with a harmonic mean of 3.72. Their density-of-states mass, with all bands and valleys, is 6.05 mₑ. At the edge's own wavevector, the next band lies 0.19 eV higher. Among the states within 0.1 eV of the edge, that vertical distance falls to about 0.07 eV.", "Holes, whose edge lies at the zone-boundary point k = (−0.5, 0.5, 0.5): 10.5 mₑ at 2° from a, 63 at 13° from [111] and 260 at 24° from [01−1], with a harmonic mean of 26.1. Their density-of-states mass, with all bands and valleys, is 11.0 mₑ. At the edge's own wavevector, the next band lies 0.32 eV lower. Among the states within 0.1 eV of the edge, that vertical distance falls to about 0.29 eV.", "HSE06 puts the conduction bottom at zone-boundary point k = (0.5, 0, 0), so the electrons' masses may differ from these.", "HSE06 puts the valence top at zone-boundary point k = (0.5, 0, 0), so the holes' masses may differ from these.", "The remaining notes are on the crystal's structure and ground state.", "The crystal's relaxation moved far from the starting structure.", "Its volume ends 10% smaller than in the measured structure from which it began. The calculation leaves out thermal and zero-point expansion."], "on_the_method": {"known_error": "We have no test on crystals of molecules or on bands as narrow as its electrons' and holes', whose masses depend strongly on the functional, and whose real carriers often hop as small polarons."}}, "run_times": {"this_property": ["r²SCAN+rVV10 single point with band energies, 6 runs (68 atoms, 20 k-points): from 9 s (bands at 1 k-point) to 53 s (bands at 320 k-points) on 16 vCPUs (AMD EPYC), summing to 3.6 min.", "BoltzTraP2, band interpolation and Boltzmann transport (68 atoms, 5 bands, 518 irreducible k-points): 4 s on 4 vCPUs (Intel Xeon).", "Together these used 58 vCPU-minutes."]}}